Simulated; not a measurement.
{"formula": "KMgHBr2", "space_group": "P4/mmm", "property": "band gap", "method": {"name": "HSE06, without phonons or spin–orbit coupling, but for the values that name the coupling", "program": "dft", "known_error": "In our tests on 150 semiconductors to which it gave 1 to 4 eV, HSE06 missed the measured gap by 0.3 eV on average, and was up to about 1 eV too narrow in ionic ones."}, "structure": {"cell": {"a": 5.502, "c": 3.844}, "sites": [["K", "1a", 0, 0, 0], ["Mg", "1d", 0.5, 0.5, 0.5], ["H", "1c", 0.5, 0.5, 0], ["Br", "2e", 0, 0.5, 0.5]], "relaxed_in": "r²SCAN", "starting_structure": "a calculated one from the Alexandria database"}, "values": {"band_gap_eV": 3.87, "gap_type": "indirect", "valence_top_at": "M", "conduction_bottom_at": "Z", "least_direct_gap_eV": 4.1, "least_direct_gap_at": "Z", "band_gap_with_spin_orbit_eV": 3.86}, "ground_state": {"method": "r²SCAN", "program": "dft", "energy_above_hull_meV_per_atom": 61, "band_gap_eV": 3.54, "magnetic_order": "none"}, "notes_on_the_results": {"notes": ["The gap with spin–orbit coupling is HSE06's, less the 0.01 eV that the coupling takes from the gap in r²SCAN on this structure."]}, "run_times": {"this_property": ["HSE06 single point with band energies (5 atoms, 54 k-points, bands at 4 k-points): 6 s on 16 vCPUs (Intel Xeon).", "r²SCAN+SOC single point with band energies (5 atoms, 72 k-points, with a search for the band edges over many further k-points): 6 s on 16 vCPUs (Intel Xeon).", "Together these used 3.2 vCPU-minutes.", "Of these, the runs added for a study of the band edges with spin–orbit coupling (methods run: r²SCAN+SOC) used 96 vCPU-seconds.", "A calculation may also rest on runs that weren't added for it."]}}